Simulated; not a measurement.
{"formula": "TaZn", "space_group": "Cmme", "property": "optical response and colour of a metal", "method": {"name": "r²SCAN", "program": "dft", "known_error": "In our tests on 21 metals, its reflectance near 633 nm missed the measured one by 4 percentage points in the median, but by 19 to 28 in copper, TiN and AuAl₂, and in an earlier test by 38 in VN."}, "notes": ["The spectrum is that of independent particles, without local fields or spin–orbit coupling. The free electrons' damping isn't calculated, but taken as 0.1 eV. The transitions between bands are smeared by 0.1 eV, and their lifetimes, which would smooth peaks and dips, are left out.", "A reflectance is a flat surface's at normal incidence, and the colour is that of its mirror reflection in daylight. They and ε are means over polarisations. The film is free-standing and has that mean ε, and the sunlight is AM1.5G. The sphere is far smaller than the wavelength, and a value for a range is a mean over photon energy. The dip is the lowest clear local minimum from 390 to 750 nm, and its place is only rough.", "The lowest plasmon is taken as the first energy at which ε₁ rises through zero with an ε₂ under 2, or under 5 if that zero is sharp. The strongest peak of energy loss can lie far higher. Over 8 eV ε₁ often grazes zero, so the plasmon can be many eV wide, and another zero could have counted. Its energy hasn't been tested against measurement."], "values": {"unscreened_plasma_energy_of_free_electrons_eV": 5.39, "least_unscreened_plasma_energy_over_polarisations_eV": 3.88, "polarisation_of_plasmon_and_onset": "along a", "lowest_plasmon_eV": 19.0, "interband_onset_eV": null, "reflectance_percent": {"450 nm": 48, "550 nm": 55, "633 nm": 56, "650 nm": 56}, "permittivity_at_633_nm": {"ε1": -0.3, "ε2": 23}, "dip_in_reflectance": {"wavelength_nm": 460, "reflectance_percent": 48}, "interband_ε2": {"0.5 eV": 56, "0.75 eV": 49, "1 eV": 46, "1.25 eV": 30, "1.5 eV": 26, "2 eV": 22, "3 eV": 19, "5 eV": 14}, "plasmonic_quality_−ε1/ε2_at_633_nm": 0.01, "colour_CIELAB": {"L*": 79, "a*": 0, "b*": 6, "C*": 6}, "sunlight_absorbed_by_an_opaque_piece_percent": 39, "daylight_through_a_10_nm_film_percent": 22, "width_of_hyperbolic_range_eV": 0.0, "absorption_of_a_small_sphere_in_water_um2_per_um3": {"400 to 700 nm": 13, "700 to 1350 nm": 4.9}, "mean_interband_ε2_from_800_to_2500_nm": 41}, "structure": {"cell": {"a": 3.63, "b": 4.217, "c": 8.4}, "sites": [["Ta", "4g", 0, 0.25, 0.1376], ["Zn", "4g", 0, 0.25, 0.6112]], "relaxed_in": "r²SCAN", "starting_structure": "a calculated one from the Alexandria database"}, "ground_state": {"method": "r²SCAN", "program": "dft", "energy_above_hull_meV_per_atom": 119, "magnetic_order": "none"}, "notes_on_the_results": {"notes": ["The free electrons' plasma energy is 5.39 eV (6.1 along a, 5.9 along b and 3.9 along c). The plasmon is given for light polarised along a, where the crystal conducts best. That polarisation's ε₁ first rises through zero at 1.86 eV, but with an ε₂ of 21 that is too damped to count as a plasmon. The lowest zero that is sharp, or has little loss, is the plasmon at 19.00 eV.", "For light polarised along a, the ε₂ of the transitions between bands is already over 1 at 0.3 eV, the lowest energy that is looked at, so no onset is given. A clear window, in which it stays under 1 just above the plasmon, is looked for only where the plasmon lies under 5 eV.", "At 633 nm, by axis, ε is 0.85 + 20i along a, 2.8 + 25i along b and −4.5 + 23i along c. Depending on the polarisation, it reflects 53% along a, 56% along b and 60% along c, a contrast of 7 points.", "The absorption of a small sphere of it in water has no strong, clear peak between 0.5 and 5 eV, but rises to 38 μm² per μm³ by 5 eV. The sphere's plasmon needs ε₁ near −3.5 and a small ε₂.", "From 1.71 eV to 2.96 eV, ε₁ is negative for one polarisation and positive for another, and that is the widest of several such stretches. But to count as hyperbolic it has to be larger in size than ε₂ in both, and no such range is 0.05 eV wide. Within that stretch it comes nearest at 1.96 eV, where ε is 0.86 + 20i along a, 2.8 + 25i along b and −4.6 + 23i along c."]}, "run_times": {"this_property": ["r²SCAN single point with independent-particle optics (4 atoms, 1,024 k-points, 56 bands, k·p interpolation between the k-points): 55 s on 4 vCPUs (Intel Xeon)."]}}